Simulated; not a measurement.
{"formula": "CaLa2InC", "space_group": "P4/mmm", "property": "relaxed structure and formation energy", "method": {"name": "r²SCAN", "program": "dft", "known_error": "On alloys and other crystals with few anions or none in our tests, it missed measured formation enthalpies by 0.05 eV per atom and volumes by 1.5% on average. Its competing phases and elements may have used any of our builds. Put on one zero, their energies agreed within 0.13 meV per atom in nine of ten, but about one magnetic run in fifty ended in another state."}, "notes": ["A learned potential took the relaxation's first steps, and DFT finished it. No distortion of lower symmetry was looked for, except any that an order of spins or orbitals brings, so the crystal may be unstable against one.", "The hull is built from a list of measured and predicted phases of these elements, in the same method. Most of those were relaxed by a learned potential and then loosely by DFT, which in a few left the potential's cell as it was.", "The states at the Fermi level are averaged over about 0.1 eV.", "Our list of phases has no other structure of this formula, so none was compared."], "structure": {"cell": {"a": 5.201, "c": 5.122}, "sites": [["Ca", "1a", 0, 0, 0], ["La", "2e", 0, 0.5, 0.5], ["In", "1c", 0.5, 0.5, 0], ["C", "1b", 0, 0, 0.5]], "relaxed_in": "r²SCAN", "before_relaxation": {"source": "a calculated one from the Alexandria database", "space_group": "P4/mmm", "cell": {"a": 5.199, "c": 5.126}, "sites": [["Ca", "1a", 0, 0, 0], ["La", "2e", 0, 0.5, 0.5], ["In", "1c", 0.5, 0.5, 0], ["C", "1b", 0, 0, 0.5]]}}, "values": {"formation_energy_eV_per_atom": -0.367, "energy_above_hull_meV_per_atom": 89, "cohesive_energy_eV_per_atom": 4.36, "band_gap_eV": 0.0, "states_at_fermi_level_per_eV_per_atom": 1.02, "unenhanced_sommerfeld_coefficient_mJ_per_K2_per_mol_of_atoms": 2.41, "density_g_per_cm3": 5.33, "volume_Å3_per_atom": 27.71, "magnetic_order": "none", "dimensions_of_bonding": 3, "is_polar": false, "nearest_neighbours_Å": {"Ca–C": 2.56, "La–C": 2.6, "La–In": 3.65}, "neighbours": {"Ca": "2 C at 2.56 Å (180° apart), 8 La at 3.65 Å and 4 In at 3.68 Å", "La": "2 C at 2.60 Å (180° apart), 4 Ca at 3.65 Å, 4 In at 3.65 Å and 4 La at 3.68 Å", "In": "8 La at 3.65 Å and 4 Ca at 3.68 Å [cuboctahedron]", "C": "2 Ca at 2.56 Å and 4 La at 2.60 Å [CCa₂La₄ octahedron]"}, "lowest_mixture_of_other_formulas": [{"formula": "La9In3C2", "space_group": "P-3m1", "share_of_atoms": 0.467, "formation_energy_eV_per_atom": -0.479, "structure_is_from": "Alexandria"}, {"formula": "CaLaIn", "space_group": "P6_3/mmc", "share_of_atoms": 0.3, "formation_energy_eV_per_atom": -0.569, "structure_is_from": "OQMD"}, {"formula": "Ca2C3", "space_group": "C2/m", "share_of_atoms": 0.222, "formation_energy_eV_per_atom": -0.28, "structure_is_from": "our own calculations"}, {"formula": "Ca", "share_of_atoms": 0.011}], "energy_above_that_mixture_meV_per_atom": 89}, "notes_on_the_results": {"notes": ["The formation energy is relative to fcc Ca, double hcp La, tetragonal In and graphite.", "No lower state came from starting with parallel or opposed spins."]}, "run_times": {"relaxation_and_ground_state": ["The learned potential PET-MAD, first guess at the structure, which DFT may not use (5 atoms): 11 s on 4 vCPUs (AMD EPYC).", "r²SCAN single point, 16 runs: from 7 s (5 atoms, 250 k-points, light settings) to 27 s (10 atoms, 128 k-points, spin-polarised, light settings) on 4 vCPUs (Intel Xeon), summing to 4.4 min.", "r²SCAN relaxation (5 atoms, 250 k-points, 4 steps): 14 s on 4 vCPUs (Intel Xeon).", "r²SCAN single point with band energies (5 atoms, 320 k-points, bands at 168 k-points): 15 s on 4 vCPUs (Intel Xeon).", "Together these used 20 vCPU-minutes."]}}